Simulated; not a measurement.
{"step": "SiHN(CH3)2* → N(CH3)2* + SiH*", "face": "CoSi₂(110)", "about": "Part of a network of reactions for the thermal atomic layer deposition of CoSi2 on itself. The slab was cut from the crystal at rev-vdW-DF2's lattice (a = 5.349 Å), and is 7.6 Å thick, with its lowest 60% of atoms held and Co and Si outermost. In rev-vdW-DF2 its surface energy is 16% above that of the lowest face that was tried, (111), at chemical potentials midway between those of the film's equilibria with its two neighbouring solids. In rev-vdW-DF2's tests of this slab with Cl, CO and an adatom, a finer k-mesh than the energies' moved an energy of adsorption by up to 0.03 eV (1.8%), a wider cell (where the site was the same) by 0.02 eV (1.3%), and more held layers by 0.03 eV (1.8%), where the percentages are of those energies' mean size.", "method": "Plane-wave PAW DFT in our DFT code. rev-vdW-DF2 made the structures and vibrations, from starts that learned potentials proposed, and r²SCAN+rVV10, optB88-vdW and RPBE are single points on those structures. optB88-vdW is close kin to rev-vdW-DF2, so their agreement shows little, and RPBE has no dispersion, so it binds large fragments too weakly. A star marks what is adsorbed. Each fragment is alone in its cell on a clean face, where a film that grows is crowded and rough. Energies are electronic, with no zero-point energy unless they say so. The slab is Co30Si60, with its lowest 54 atoms held, in a cell of 1.21 nm² by 25 Å, with a dipole correction. Its k-mesh is 2×2 shifted for structures and 3×3 shifted for energies, which are extrapolated from a Gaussian smearing of 0.2 eV. Each energy had a search for lower electronic states. rev-vdW-DF2's also tested for a magnet, and the other methods have spin only where it found one. Wavenumbers are with the slab held still, so by the reduced mass the stretch of a bond to one of its atoms is too low, by up to about half where that atom is much the lighter. Reactants and products are each at their lowest found, and apart, from runs that aren't among those timed here. Atoms count as bonded within 1.22 times the sum of their covalent radii plus 0.1 Å, and hollows of different stacking aren't told apart.", "search": "The learned potential PET-MAD began 18 scans and 40 guesses with the bonds half made, and refined the lowest, which it also tried at 24 other places. Another learned potential climbed from 32 copies of the lowest tops. DFT tried 3 of the lowest paths, and a lower one may exist. Moves between sites and conformers are taken to be faster than the step. One calculator jumped between all these structures, which is the likely cause of any warning on its trajectory's energy.", "known_errors": ["Against 15 barriers of small molecules on Ru, Rh, Ir and NiAl, derived from measurements (three are those of functionals that match molecular beams, one of them RPBE), the mean absolute error was 0.41 eV (46% of the mean size) in rev-vdW-DF2, 0.50 (55%) in r²SCAN+rVV10, 0.35 (39%) in optB88-vdW and 0.16 (18%) in RPBE. On average rev-vdW-DF2 put the 7 from the gas 0.56 eV (77%) too low, the 5 splittings on the surface 0.29 eV (31%) too low and the 3 recombinations 0.28 eV (22%) too high. In rev-vdW-DF2, 29 differences between them of over 0.2 eV (0.87 on average) were 58% off, and 86% had the right sign. So rev-vdW-DF2 missed our pass mark (0.2 eV and 25%, with differences under 50% off and 85% right in sign). RPBE met it. Trends between faces are barely tested. No measured case had a halogen, a precursor or a large ligand, or was on Mo or a silicide.", "A random 162 steps were searched again on PET-MAD alone, about three times as hard and from another seed. In rev-vdW-DF2 its top was over 0.1 eV lower (about 14% of a typical barrier) in 24, and that much higher in 11. Only 10 of the lower ones were converged saddles that lead to the products, and those were at most 0.5 eV lower.", "As a test of the program alone, VASP made r²SCAN+rVV10 single points on the same structures for 1099 steps of smaller fragments without spin. Its barriers differed from our DFT code's by a mean 0.004 eV (0.6% of their mean size), and by at most 0.03."], "outcome": "The top is a saddle that was converged on DFT's forces, with a negative curvature along its mode. DFT relaxations from its two sides gave the structures before and after it. Those could stop at 0.05 eV/Å, so either may be a shelf and no true minimum.", "top_above_the_reactants_eV": {"rev-vdW-DF2": 0.51, "r²SCAN+rVV10": 0.56, "optB88-vdW": 0.58, "RPBE": 0.73, "range": "0.22 eV, 37% of their mean size (0.07 eV without RPBE)"}, "reaction_energy_eV": {"rev-vdW-DF2": -0.65, "r²SCAN+rVV10": -0.91, "optB88-vdW": -0.49, "RPBE": -0.26, "range": "0.65 eV, 113% of their mean size (0.42 eV without RPBE)", "signs": "agree"}, "rates": {"about": "By transition-state theory, at kT/h over the highest in free energy of the top and the two sides, with no tunnelling, diffusion or count of equivalent paths. Where two fragments meet, a constant is per site, and is to be multiplied by both coverages. The adsorbate's atoms vibrate harmonically on a rigid slab, with imaginary modes and those under 50 cm⁻¹ raised to that, which understates the entropy of what is loosely bound.", "°C": [200, 300, 400], "forward": {"rev-vdW-DF2_zero_point_change_to_the_top_eV": -0.05, "rev-vdW-DF2_prefactor_over_the_top_at_300_°C_per_s": "7.6e+11", "log10_rate_constant_per_s": {"rev-vdW-DF2": [6.9, 7.8, 8.5], "r²SCAN+rVV10": [6.5, 7.4, 8.1], "optB88-vdW": [6.2, 7.2, 8.0], "RPBE": [4.6, 5.9, 6.8], "range": [2.3, 1.9, 1.7], "range_without_RPBE": [0.7, 0.6, 0.5]}}, "backward": {"rev-vdW-DF2_zero_point_change_to_the_top_eV": -0.03, "rev-vdW-DF2_prefactor_over_the_top_at_300_°C_per_s": "1.1e+13", "log10_rate_constant_per_s": {"rev-vdW-DF2": [0.9, 3.1, 4.6], "r²SCAN+rVV10": [-2.3, 0.4, 2.3], "optB88-vdW": [2.0, 3.9, 5.3], "RPBE": [2.7, 4.5, 5.8], "range": [5.0, 4.1, 3.5], "range_without_RPBE": [4.3, 3.5, 3.0]}}}, "in_rev-vdW-DF2": {"apart": {"SiHN(CH3)2*": "Si to 1 Co and 2 Si", "N(CH3)2*": "N to 2 Si", "SiH*": "Si to 2 Co and 4 Si"}, "along_the_path": {"before": {"eV_against_the_top_on_the_structures_mesh": -0.5, "parting_N5–Si10_Å": 1.97, "bonded": "N to 1 Si; Si to 1 Co and 3 Si"}, "top": {"eV_against_the_top_on_the_structures_mesh": 0.0, "parting_N5–Si10_Å": 2.81, "bonded": "N to 1 Si; Si to 2 Co and 4 Si"}, "after": {"eV_against_the_top_on_the_structures_mesh": -0.56, "parting_N5–Si10_Å": 3.6, "bonded": "N to 1 Co and 1 Si; Si to 2 Co and 4 Si"}}, "at_the_top": {"bonds_to_the_slab_Å": {"N5–Si(s)": [1.8], "Si10–Si(s)": [2.5, 2.53, 2.83, 2.85], "Si10–Co(s)": [2.57, 2.61]}, "own_bonds_Å": {"C1–N5": 1.46, "N5–C6": 1.47, "Si10–H11": 1.51}, "bader_charge_e": -0.52, "bader_charges_e": {"C1": 0.32, "N5": -1.37, "C6": 0.32, "Si10": 0.77}, "work_function_eV": {"clean": 5.09, "with_it": 4.51}, "d_band_centre_of_the_bonded_atoms_when_clean_eV": -1.17, "largest_move_of_a_slab_atom_Å": 0.36, "wavenumbers_cm-1": "26i 98 108 126 165 189 195 241 272 284 312 506 550 629 919 1028 1060 1104 1130 1220 1383 1406 1410 1423 1429 1447 2059 2882 2891 2934 2950 2985 3009", "structure_Å": "C1 0.00 0.00 2.65; H2 0.39 0.64 3.46; H3 -0.31 -0.97 3.09; H4 0.81 -0.19 1.94; N5 -1.12 0.67 2.00; C6 -2.21 0.89 2.96; H7 -2.62 -0.07 3.32; H8 -3.02 1.47 2.51; H9 -1.82 1.45 3.83; Si10 -0.95 3.33 1.13; H11 -0.94 3.46 2.63; Si(s) -1.49 0.68 0.24; Co(s) -3.09 2.36 0.00; Co(s) 1.31 3.94 0.07; Si(s) -2.78 4.67 0.02; Si(s) 1.04 1.73 -0.10; Si(s) -0.41 5.50 0.01"}}, "run_times": ["a search for a fragment's poses with the learned potential PET-MAD (101 atoms): 734 s on 16 vCPUs (AMD EPYC).", "a search for a step's saddles with the learned potential PET-MAD (101 atoms): 1,765 s on 16 vCPUs (AMD EPYC).", "rev-vdW-DF2 search for a saddle and its ends in our DFT code, with the learned potential PET-MAD choosing the steps (101 atoms): 1,268 s on 16 vCPUs (AMD EPYC).", "rev-vdW-DF2 relaxation of a slab in our DFT code (90 atoms): 25 s on 16 vCPUs (AMD EPYC).", "rev-vdW-DF2 single point on a slab in our DFT code, with a search for lower electronic states, 3 runs (90 to 101 atoms): 59 to 470 s each on 16 vCPUs (AMD EPYC, Intel Xeon).", "r²SCAN+rVV10 single point on a slab in our DFT code, with a search for lower electronic states, 2 runs (90 to 101 atoms): 132 to 186 s each on 16 vCPUs (AMD EPYC).", "optB88-vdW single point on a slab in our DFT code, with a search for lower electronic states, 2 runs (90 to 101 atoms): 58 to 154 s each on 16 vCPUs (AMD EPYC, Intel Xeon).", "RPBE single point on a slab in our DFT code, with a search for lower electronic states, 2 runs (90 to 101 atoms): 38 to 47 s each on 16 vCPUs (AMD EPYC).", "searches for saddles and their ends with a learned potential, and not DFT (101 atoms): 28 s on one shared H100.", "rev-vdW-DF2 force constants of an adsorbate by finite differences in our DFT code, 2 runs (101 atoms): 754 to 858 s each on 16 vCPUs (AMD EPYC, Intel Xeon)."]}